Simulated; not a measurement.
{"formula": "C7H7MgNO6", "space_group": "C2/c", "property": "dielectric response", "method": {"name": "r²SCAN perturbation theory for the field, and r²SCAN+rVV10 finite displacements for the vibrations, at 0 K", "program": "dft"}, "notes": ["Harmonic stretches of bonds to H lie several per cent above the real ones.", "Any group that turns in the real crystal, and would add to the static permittivity, is held here in one orientation.", "The indices and the reflectance, at normal incidence, hold well below the gap and above the vibrations, and the polarisability is by Clausius and Mossotti's relation. A single permittivity is a mean over directions, and the single index and the reflectance follow from the mean electronic permittivity. The principal indices are listed lowest first, and the birefringence is their spread.", "Tensors have x along a and y in the plane of a and b, and a Born tensor is that of the atom at its site's listed position, with a row for each direction of the field. An element's sites are numbered in the structure's order.", "The listed frequencies are harmonic, at Γ and transverse, with each degenerate set given once. Stability away from Γ wasn't calculated.", "The remaining notes are on the crystal's structure and ground state.", "The gap in r²SCAN+rVV10 is typically 20 to 30% too narrow, by our tests."], "values": {"static_permittivity": 4.55, "electronic_permittivity": 2.71, "ionic_permittivity": 1.83, "refractive_index": 1.65, "principal_refractive_indices": [1.462, 1.717, 1.748], "birefringence": 0.285, "reflectance_below_the_gap": 0.06, "electronic_polarisability_Å3_per_formula_unit": 17.4, "static_permittivity_tensor": [[5.96, 0, 0.36], [0, 4.6, 0], [0.36, 0, 3.08]], "electronic_permittivity_tensor": [[3.05, 0, -0.03], [0, 2.95, 0], [-0.03, 0, 2.14]], "born_charges_e": [{"site": "N", "mean": -0.7, "tensor": [[-0.77, 0, 0.08], [0, -0.87, 0], [0.01, 0, -0.48]]}, {"site": "H1", "mean": 0.2, "tensor": [[0.2, 0, -0.09], [0, 0.23, 0], [-0.04, 0, 0.18]]}, {"site": "H2", "mean": 0.71, "tensor": [[0.58, 0.3, 0.13], [0.18, 1.04, 0.42], [0.03, 0.35, 0.51]]}, {"site": "H3", "mean": 0.67, "tensor": [[0.53, -0.15, 0.07], [-0.34, 1.05, -0.31], [0.15, -0.27, 0.44]]}, {"site": "H4", "mean": 0.18, "tensor": [[0.1, 0.05, 0.04], [0.03, 0.31, 0.03], [0.04, 0.03, 0.14]]}, {"site": "Mg", "mean": 2.23, "tensor": [[2.62, 0, 0.28], [0, 2.13, 0], [0.06, 0, 1.93]]}, {"site": "C1", "mean": 0.14, "tensor": [[0.33, 0, 0.03], [0, 0.05, 0], [-0.05, 0, 0.05]]}, {"site": "C2", "mean": 0.26, "tensor": [[0.23, 0.09, -0.12], [-0.1, 0.4, -0.01], [-0.02, -0.02, 0.14]]}, {"site": "C3", "mean": -0.41, "tensor": [[-0.65, 0.1, 0.09], [-0.09, -0.52, -0.02], [0.04, -0.03, -0.05]]}, {"site": "C4", "mean": 1.79, "tensor": [[2.48, 0.24, 0.04], [0.04, 2.48, -0.18], [0.08, -0.39, 0.42]]}, {"site": "O1", "mean": -1.25, "tensor": [[-1.05, -0.05, -0.1], [0.07, -1.61, -0.01], [-0.02, -0.01, -1.09]]}, {"site": "O2", "mean": -1.44, "tensor": [[-2.1, 0.17, -0.17], [0.57, -1.53, 0.27], [-0.21, 0.28, -0.69]]}, {"site": "O3", "mean": -1.45, "tensor": [[-1.29, -0.2, -0.13], [-0.25, -2.42, 0.19], [-0.08, 0.36, -0.65]]}], "infrared_active_frequencies_cm-1": [105, 109, 126, 138, 141, 149, 172, 195, 205, 231, 232, 243, 257, 269, 279, 314, 374, 421, 437, 449, 454, 507, 525, 568, 684, 686, 713, 727, 755, 763, 785, 798, 805, 828, 848, 868, 953, 969, 998, 1014, 1050, 1156, 1170, 1229, 1319, 1327, 1415, 1430, 1455, 1474, 1570, 1579, 1624, 1630, 1690, 1690, 3187, 3229, 3232, 3343, 3347, 3394, 3412], "permittivity_that_each_adds": [0.0, 0.3, 0.02, 0.01, 0.0, 0.01, 0.12, 0.01, 0.0, 0.0, 0.05, 0.25, 0.24, 0.12, 0.05, 0.02, 0.0, 0.03, 0.01, 0.0, 0.0, 0.06, 0.0, 0.01, 0.11, 0.01, 0.0, 0.02, 0.04, 0.02, 0.01, 0.03, 0.01, 0.0, 0.03, 0.0, 0.0, 0.0, 0.0, 0.0, 0.0, 0.0, 0.01, 0.0, 0.0, 0.0, 0.04, 0.0, 0.01, 0.01, 0.04, 0.01, 0.01, 0.02, 0.01, 0.0, 0.0, 0.0, 0.0, 0.01, 0.03, 0.0, 0.01], "other_optical_frequencies_cm-1": [57, 71, 98, 114, 120, 124, 132, 135, 159, 169, 190, 198, 220, 234, 244, 256, 270, 275, 312, 371, 424, 436, 452, 457, 509, 525, 566, 670, 683, 716, 739, 755, 777, 793, 809, 824, 837, 840, 870, 954, 966, 999, 1016, 1052, 1155, 1167, 1229, 1320, 1330, 1415, 1439, 1454, 1481, 1586, 1591, 1626, 1638, 1693, 1697, 3187, 3229, 3232, 3340, 3344, 3387, 3393], "highest_polar_longitudinal_frequency_cm-1": 3435}, "structure": {"cell": {"a": 9.878, "b": 12.023, "c": 7.066, "beta": 107.09}, "sites": [["N", "4e", 0, 0.1515, 0.25], ["H", "4e", 0, 0.8289, 0.25], ["H", "8f", 0.0757, 0.3992, 0.6255], ["H", "8f", 0.1184, 0.2743, 0.61], ["H", "8f", 0.1974, 0.1419, 0.2089], ["Mg", "4e", 0, 0.3415, 0.25], ["C", "4e", 0, 0.9191, 0.25], ["C", "8f", 0.1111, 0.0937, 0.2314], ["C", "8f", 0.1183, 0.0219, 0.7381], ["C", "8f", 0.2487, 0.4211, 0.2673], ["O", "8f", 0.047, 0.3308, 0.5479], ["O", "8f", 0.139, 0.4788, 0.2522], ["O", "8f", 0.2459, 0.317, 0.2851]], "relaxed_in": "r²SCAN+rVV10", "starting_structure": "a measured one from the Crystallography Open Database"}, "ground_state": {"method": "r²SCAN+rVV10", "program": "dft", "energy_above_hull_meV_per_atom": 145, "magnetic_order": "none"}, "notes_on_the_results": {"notes": ["Light that passes straight through the layers has indices of 1.717 and 1.747, which differ by 0.030.", "For a field straight across the layers the static permittivity is 3.08. Of the 1.83 that the ions add to the mean permittivity, 0.30 comes from the vibration at 109 cm⁻¹ (kinetic energy 64% O, 14% Mg and 14% C), 0.25 from that at 243 cm⁻¹ (47% O, 22% Mg and 19% C) and 0.24 from that at 257 cm⁻¹ (69% Mg, 18% O and 12% C). The polar vibrations' mean frequency, weighted by what each adds and taken over inverse squares, is 202 cm⁻¹.", "The lowest optical vibration's kinetic energy is 38% C, 36% O and 16% Mg, and the highest one's 96% H.", "The structure's symmetry forbids piezoelectricity."], "on_the_method": {"known_error": "In our tests against measurements, in r²SCAN, electronic permittivities of main-group and closed-shell compounds were typically 4% too high (65 crystals), and static ones under 20 were 4% off (85, mostly measured at room temperature), but no tested crystal was molecular or hydrogen-bonded."}}, "run_times": {"this_property": ["r²SCAN+rVV10 finite-difference Γ-point phonons with their ground state (44 atoms, 24 k-points): 10 min on 16 vCPUs (Intel Xeon).", "r²SCAN DFPT permittivity and Born charges with their ground state (44 atoms, 24 k-points, further k-points of its own for the field's response): 21 s on 16 vCPUs (Intel Xeon).", "Together these used 2.8 vCPU-hours."]}}